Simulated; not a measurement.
{"formula": "VNiAu", "space_group": "I4mm", "property": "relaxed structure and formation energy", "method": {"name": "r²SCAN", "program": "our DFT code", "known_error": "On magnetic metals in our tests, it missed measured formation enthalpies by 0.08 eV per atom and volumes by 2% on average. Its competing phases and elements may have used any of our builds. Put on one zero, their energies agreed within 0.13 meV per atom in nine of ten, but about one magnetic run in fifty ended in another state."}, "notes": ["A learned potential took the relaxation's first steps, and DFT finished it. No distortion of lower symmetry was looked for, except any that an order of spins or orbitals brings, so the crystal may be unstable against one.", "The values with spin–orbit coupling rest on a further run, with no atom moved and the spins started along c. All the others leave it out. In our tests on six compounds, our DFT code and VASP differed by 0.01 eV per atom on average in the coupling's effect on the formation energy.", "The hull is built from a list of measured and predicted phases of these elements, in the same method. Most of those were relaxed by a learned potential and then loosely by DFT, which in a few left the potential's cell as it was.", "In our tests the cohesive energies of 22 transition metals missed by 0.4 eV per atom on average, and a compound carries its elements' errors in proportion.", "The states at the Fermi level are averaged over about 0.1 eV.", "The formation energy is relative to bcc V, ferromagnetic fcc Ni and fcc Au.", "Our list of phases has no other structure of this formula, so none was compared.", "r²SCAN can give a metal moments that are too large, or that the real one lacks, and can choose the wrong order."], "caution": "Some of these results are doubtful; see the notes after them.", "structure": {"cell": {"a": 3.155, "c": 8.317}, "sites": [["V", "2a", 0, 0, 0], ["Ni", "2a", 0, 0, 0.3575], ["Au", "2a", 0, 0, 0.6812]], "relaxed_in": "r²SCAN", "before_relaxation": {"source": "a calculated one from the Alexandria database", "space_group": "I4mm", "cell": {"a": 3.178, "c": 8.354}, "sites": [["V", "2a", 0, 0, 0], ["Ni", "2a", 0, 0, 0.3589], ["Au", "2a", 0, 0, 0.6821]]}}, "values": {"formation_energy_eV_per_atom": -0.112, "energy_above_hull_meV_per_atom": 85, "cohesive_energy_eV_per_atom": 4.36, "band_gap_eV": 0.0, "states_at_fermi_level_per_eV_per_atom": 0.49, "unenhanced_sommerfeld_coefficient_mJ_per_K2_per_mol_of_atoms": 1.15, "density_g_per_cm3": 12.3, "volume_Å3_per_atom": 13.8, "magnetic_order": "antiferromagnetic", "kind_of_order_is_decided_in_this_method": true, "net_moment_μB_per_formula_unit": 0.0, "formation_energy_with_spin_orbit_eV_per_atom": -0.137, "band_gap_with_spin_orbit_eV": 0.0, "states_at_fermi_level_with_spin_orbit_per_eV_per_atom": 0.45, "dimensions_of_bonding": 3, "is_polar": true, "nearest_neighbours_Å": {"V–Ni": 2.53, "V–Au": 2.65}, "neighbours": {"V": "5 Ni (4 at 2.53 and 1 at 2.97 Å), 5 Au (1 at 2.65 and 4 at 2.69 Å) and 4 V at 3.15 Å", "Ni": "5 V (4 at 2.53 and 1 at 2.97 Å) and 5 Au (4 at 2.67 and 1 at 2.69 Å)", "Au": "5 V (1 at 2.65 and 4 at 2.69 Å), 5 Ni (4 at 2.67 and 1 at 2.69 Å) and 4 Au at 3.15 Å"}, "shortest_distances_of_other_pairs_Å": {"Ni–Ni": 3.15}, "lowest_mixture_of_other_formulas": [{"formula": "VAu2", "space_group": "Immm", "share_of_atoms": 0.5, "formation_energy_eV_per_atom": -0.168, "structure_is_from": "the Materials Project"}, {"formula": "VNi2", "space_group": "Immm", "share_of_atoms": 0.5, "formation_energy_eV_per_atom": -0.226, "structure_is_from": "the Materials Project"}], "energy_above_that_mixture_meV_per_atom": 85}, "notes_on_the_results": {"notes": ["In a separate calculation of its elastic constants at 0 K, a strain lowered the structure's energy, so it came out mechanically unstable. These values are for it undistorted."]}, "run_times": {"relaxation_and_ground_state": ["The learned potential PET-OMat, first guess at the structure, which DFT may not use (3 atoms): 10 s on 4 vCPUs (AMD EPYC).", "Our DFT code, r²SCAN single point, 11 runs: from 7 s (3 atoms, 1,125 k-points, light settings) to 44 s (6 atoms, 588 k-points, spin-polarised, light settings) on 4 vCPUs (Intel Xeon), summing to 3.8 min.", "Our DFT code, r²SCAN single point, 2 runs (12 atoms, spin-polarised, light settings): 22 s (500 k-points) and 26 s (432 k-points) on 16 vCPUs.", "Our DFT code, r²SCAN relaxation, 2 runs (spin-polarised, 5 steps): 24 s (3 atoms, 864 k-points) and 44 s (6 atoms, 432 k-points) on 4 vCPUs (Intel Xeon).", "Our DFT code, r²SCAN relaxation (3 atoms, 5,400 k-points, spin-polarised, 5 steps): 15 s on 16 vCPUs (AMD EPYC).", "Our DFT code, r²SCAN single point with band energies (6 atoms, 968 k-points, bands at 247 k-points, spin-polarised): 11 s on 16 vCPUs (AMD EPYC).", "Our DFT code, r²SCAN single point with density of states (6 atoms, 324 k-points, 2,592-point k-mesh for the density of states, spin-polarised): 13 s on 16 vCPUs (AMD EPYC).", "Our DFT code, r²SCAN+SOC single point with density of states (6 atoms, 324 k-points, 2,592-point k-mesh for the density of states): 28 s on 16 vCPUs (AMD EPYC).", "Together these used 51 vCPU-minutes."]}}